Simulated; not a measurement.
{"formula": "Y4Se3S", "space_group": "Cmmm", "property": "optical response and colour of a metal", "method": {"name": "r²SCAN", "program": "dft", "known_error": "In our tests on 21 metals, its reflectance near 633 nm missed the measured one by 4 percentage points in the median, but by 19 to 28 in copper, TiN and AuAl₂, and in an earlier test by 38 in VN."}, "notes": ["The spectrum is that of independent particles, without local fields or spin–orbit coupling. The free electrons' damping isn't calculated, but taken as 0.1 eV. The transitions between bands are smeared by 0.1 eV, and their lifetimes, which would smooth peaks and dips, are left out.", "A reflectance is a flat surface's at normal incidence, and the colour is that of its mirror reflection in daylight. They and ε are means over polarisations. The film is free-standing and has that mean ε, and the sunlight is AM1.5G. The sphere is far smaller than the wavelength, and a value for a range is a mean over photon energy.", "The lowest plasmon is taken as the first energy at which ε₁ rises through zero with an ε₂ under 2, or under 5 if that zero is sharp. The strongest peak of energy loss can lie far higher."], "values": {"unscreened_plasma_energy_of_free_electrons_eV": 3.71, "least_unscreened_plasma_energy_over_polarisations_eV": 2.95, "polarisation_of_plasmon_and_onset": "along c", "lowest_plasmon_eV": 2.84, "interband_onset_eV": null, "width_of_clear_window_above_plasmon_eV": 0.0, "reflectance_percent": {"450 nm": 30, "550 nm": 57, "633 nm": 67, "650 nm": 68}, "permittivity_at_633_nm": {"ε1": -6.2, "ε2": 5.1}, "interband_ε2": {"0.5 eV": 35, "0.75 eV": 38, "1 eV": 33, "1.25 eV": 18, "1.5 eV": 10, "2 eV": 4.7, "3 eV": 1.9, "5 eV": 6.0}, "plasmonic_quality_−ε1/ε2_at_633_nm": 1.2, "colour_CIELAB": {"L*": 80, "a*": -1, "b*": 29, "C*": 29}, "sunlight_absorbed_by_an_opaque_piece_percent": 37, "daylight_through_a_10_nm_film_percent": 63, "width_of_hyperbolic_range_eV": 0.0, "absorption_of_a_small_sphere_in_water_um2_per_um3": {"400 to 700 nm": 49, "700 to 1350 nm": 5.9}, "mean_interband_ε2_from_800_to_2500_nm": 27}, "structure": {"cell": {"a": 8.084, "b": 11.429, "c": 4.032}, "sites": [["Y", "4g", 0.2279, 0, 0], ["Y", "4j", 0, 0.2371, 0.5], ["Se", "2c", 0.5, 0, 0.5], ["Se", "4e", 0.25, 0.25, 0], ["S", "2d", 0, 0, 0.5]], "relaxed_in": "r²SCAN", "starting_structure": "a calculated one from the Alexandria database"}, "ground_state": {"method": "r²SCAN", "program": "dft", "energy_above_hull_meV_per_atom": 5, "magnetic_order": "none"}, "notes_on_the_results": {"notes": ["The free electrons' plasma energy is 3.71 eV (2.9 along a, 3.5 along b and 4.5 along c). The plasmon is given for light polarised along c, where the crystal conducts best. With the transitions between bands, the lowest plasmon lies at 2.84 eV, where that polarisation's ε₁ rises through zero and ε₂, with the free electrons' part, is 1.7. By axis, the lowest plasmons are: none under 8 eV (a zero at 0.55 eV is too damped) along a, none under 8 eV (a zero at 2.91 eV is too damped) along b and 2.84 eV along c.", "For light polarised along c, the ε₂ of the transitions between bands is already over 1 at 0.3 eV, the lowest energy that is looked at, so no onset is given. It is over 1 at the plasmon, so no clear window, in which it would stay under 1, opens there.", "At 633 nm, by axis, ε is −5.7 + 7.2i along a, −6.7 + 4.9i along b and −6.2 + 3.1i along c. Depending on the polarisation, it reflects 59% along a, 68% along b and 74% along c, a contrast of 15 points.", "Between 0.5 and 5 eV, a small sphere of it in water absorbs with its most prominent peak at 2.36 eV, where its cross-section for each volume is 71 μm² per μm³ and ε is −2.4 + 2.3i for the polarisation that absorbs most. The sphere's plasmon needs ε₁ near −3.5 and a small ε₂.", "From 0.55 eV to 0.80 eV, ε₁ is negative for one polarisation and positive for another, and that is the widest of several such stretches. But to count as hyperbolic it has to be larger in size than ε₂ in both, and no such range is 0.05 eV wide. Within that stretch it comes nearest at 0.64 eV, where ε is 9.9 + 44i along a, −6.9 + 45i along b and −76 + 29i along c."]}, "run_times": {"this_property": ["r²SCAN single point with independent-particle optics (8 atoms, 336 k-points, 168-point k-mesh for the optics, 124 bands, k·p interpolation between the k-points): 75 s on 4 vCPUs (AMD EPYC)."]}}